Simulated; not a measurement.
{"series": "X• + H₂ → X–H + H (X is the site's own atom), at the dangling bond that H164 leaves in a stack of Si₃N₄ on the polar faces of Al₀.₂₅Ga₀.₇₅N, and in stacks of the same bonding, by the channel's share of Al", "what_changes": "the channel's share of Al", "about": "These values are gathered from the members' own records, and the series may have further members that aren't given here. A pair of members is compared in the methods that have both. The methods disagree on it if two put it in opposite orders, each by more than any stated margin, and it's otherwise too close to tell if one is within that margin. Signs are counted likewise. A percentage is null where the mean size is within the margin. Agreement between methods doesn't show that they're right.", "quantities": [{"quantity": "the barrier from the start, in eV", "methods_and_checks": ["Plane-wave PAW DFT, with waves that fade out about a cutoff of 510 eV and end at 561, the one k-point (¼, ¼, ¼) and 0.01 eV of Gaussian smearing. A learned potential proposed each route, and r²SCAN and HSE06 each relaxed its ends and its elastic band, unless a member's note says otherwise. The other hybrids are single points on HSE06's path, and the other functionals on r²SCAN's. Each member has its own lowest route, so the partner atoms can differ, as well as what the series changes. A route has a start and an end. Each is this route's own local minimum, with the reactants or the products side by side, and their lowest form can lie well under it. A site alone was relaxed once from the clean stack's structure, with no search for lower forms. Against 10 measured activation energies of H₂'s reaction with dangling bonds and of the H's loss, with zero-point terms, HSE06 was 0.35 eV off on average (16% of their size). That missed our marks, but beat predicting no change between like cases. The others' mean misses were: HISS 0.36 eV (17%), r²SCAN 0.39 eV (18%). At the Si and Ge of a channel, its barriers counted from H₂ in the gas were on average 0.33 eV too low (21%), and its energies to free an H atom 0.48 eV too high (18%). Some of the measured barriers count from H₂ dissolved in the oxide, which could move that first error by 0.1 eV (6%) either way. Those are all in Si, SiGe, SiC or SiO₂, and no other material's, passivant's or step's energy was checked."], "members": [{"member": "0%: a dangling bond on N, backed by three Ga, with GaN", "note": "In HSE06 and r²SCAN the H that is given off ends bonded to N1, and not as a free atom. In r²SCAN another route's start, with the reactants placed otherwise, lies 0.23 eV under this one's, so the barrier from there is that much higher.", "HSE06": 0.24, "HISS": 0.33, "LC-ωPBE": 0.35, "r²SCAN": 0.23, "r²SCAN+rVV10": 0.23, "RPBE": 0.18}, {"member": "25%: a dangling bond on N, backed by two Ga and one Al, with Al₀.₂₅Ga₀.₇₅N", "note": "In HSE06 and r²SCAN the H that is given off ends bonded to Si216, and not as a free atom. In HSE06 the path passes a well of at least 0.24 eV, so it is more than one step, and only one of its tops was climbed. In r²SCAN the path passes a well of at least 0.28 eV, so it is more than one step, and only one of its tops was climbed.", "HSE06": 0.35, "HISS": 0.42, "LC-ωPBE": 0.46, "r²SCAN": 0.34, "r²SCAN+rVV10": 0.34, "RPBE": 0.3}], "agreement": {"margin": 0.05, "all methods": {"on_each_member's_sign": {"agree": 2, "disagree": 0}, "on_each_pair's_order": {"agree": 1, "disagree": 0}}, "HISS against HSE06": {"on_each_member's_sign": {"agree": 2, "disagree": 0}, "on_each_pair's_order": {"agree": 1, "disagree": 0}, "mean_difference": 0.08, "mean_absolute_difference_as_percent_of_the_mean_size": 27.1, "mean_absolute_difference_in_changes_between_members_as_percent_of_their_mean_size": 18.2}, "LC-ωPBE against HSE06": {"on_each_member's_sign": {"agree": 2, "disagree": 0}, "on_each_pair's_order": {"agree": 1, "disagree": 0}, "mean_difference": 0.11, "mean_absolute_difference_as_percent_of_the_mean_size": 37.3, "mean_absolute_difference_in_changes_between_members_as_percent_of_their_mean_size": 0.0}, "r²SCAN against HSE06": {"on_each_member's_sign": {"agree": 2, "disagree": 0}, "on_each_pair's_order": {"agree": 1, "disagree": 0}, "mean_difference": -0.01, "mean_absolute_difference_as_percent_of_the_mean_size": 3.4, "mean_absolute_difference_in_changes_between_members_as_percent_of_their_mean_size": 0.0}, "r²SCAN+rVV10 against HSE06": {"on_each_member's_sign": {"agree": 2, "disagree": 0}, "on_each_pair's_order": {"agree": 1, "disagree": 0}, "mean_difference": -0.01, "mean_absolute_difference_as_percent_of_the_mean_size": 3.4, "mean_absolute_difference_in_changes_between_members_as_percent_of_their_mean_size": 0.0}, "RPBE against HSE06": {"on_each_member's_sign": {"agree": 2, "disagree": 0}, "on_each_pair's_order": {"agree": 1, "disagree": 0}, "mean_difference": -0.055, "mean_absolute_difference_as_percent_of_the_mean_size": 18.6, "mean_absolute_difference_in_changes_between_members_as_percent_of_their_mean_size": 9.1}}}, {"quantity": "the top's height over the separated reactants, with the site neutral, any molecule in the gas and any carrier at the band edge of the material that each member names, in eV", "methods_and_checks": ["Plane-wave PAW DFT, with waves that fade out about a cutoff of 510 eV and end at 561, the one k-point (¼, ¼, ¼) and 0.01 eV of Gaussian smearing. A learned potential proposed each route, and r²SCAN and HSE06 each relaxed its ends and its elastic band, unless a member's note says otherwise. The other hybrids are single points on HSE06's path, and the other functionals on r²SCAN's. Each member has its own lowest route, so the partner atoms can differ, as well as what the series changes. A route has a start and an end. Each is this route's own local minimum, with the reactants or the products side by side, and their lowest form can lie well under it. A site alone was relaxed once from the clean stack's structure, with no search for lower forms. Against 10 measured activation energies of H₂'s reaction with dangling bonds and of the H's loss, with zero-point terms, HSE06 was 0.35 eV off on average (16% of their size). That missed our marks, but beat predicting no change between like cases. The others' mean misses were: HISS 0.36 eV (17%), r²SCAN 0.39 eV (18%). At the Si and Ge of a channel, its barriers counted from H₂ in the gas were on average 0.33 eV too low (21%), and its energies to free an H atom 0.48 eV too high (18%). Some of the measured barriers count from H₂ dissolved in the oxide, which could move that first error by 0.1 eV (6%) either way. Those are all in Si, SiGe, SiC or SiO₂, and no other material's, passivant's or step's energy was checked."], "members": [{"member": "0%: a dangling bond on N, backed by three Ga, with GaN", "note": "In HSE06 and r²SCAN the H that is given off ends bonded to N1, and not as a free atom. In r²SCAN another route's start, with the reactants placed otherwise, lies 0.23 eV under this one's, so the barrier from there is that much higher.", "HSE06": 0.64, "HISS": 0.65, "LC-ωPBE": 0.7, "r²SCAN": 0.57, "r²SCAN+rVV10": 0.46, "RPBE": 0.94}, {"member": "25%: a dangling bond on N, backed by two Ga and one Al, with Al₀.₂₅Ga₀.₇₅N", "note": "In HSE06 and r²SCAN the H that is given off ends bonded to Si216, and not as a free atom. In HSE06 the path passes a well of at least 0.24 eV, so it is more than one step, and only one of its tops was climbed. In r²SCAN the path passes a well of at least 0.28 eV, so it is more than one step, and only one of its tops was climbed.", "HSE06": 0.54, "HISS": 0.55, "LC-ωPBE": 0.61, "r²SCAN": 0.46, "r²SCAN+rVV10": 0.34, "RPBE": 0.78}], "agreement": {"margin": 0.05, "all methods": {"on_each_member's_sign": {"agree": 2, "disagree": 0}, "on_each_pair's_order": {"agree": 1, "disagree": 0}}, "HISS against HSE06": {"on_each_member's_sign": {"agree": 2, "disagree": 0}, "on_each_pair's_order": {"agree": 1, "disagree": 0}, "mean_difference": 0.01, "mean_absolute_difference_as_percent_of_the_mean_size": 1.7, "mean_absolute_difference_in_changes_between_members_as_percent_of_their_mean_size": 0.0}, "LC-ωPBE against HSE06": {"on_each_member's_sign": {"agree": 2, "disagree": 0}, "on_each_pair's_order": {"agree": 1, "disagree": 0}, "mean_difference": 0.065, "mean_absolute_difference_as_percent_of_the_mean_size": 11.0, "mean_absolute_difference_in_changes_between_members_as_percent_of_their_mean_size": 10.0}, "r²SCAN against HSE06": {"on_each_member's_sign": {"agree": 2, "disagree": 0}, "on_each_pair's_order": {"agree": 1, "disagree": 0}, "mean_difference": -0.075, "mean_absolute_difference_as_percent_of_the_mean_size": 12.7, "mean_absolute_difference_in_changes_between_members_as_percent_of_their_mean_size": 10.0}, "r²SCAN+rVV10 against HSE06": {"on_each_member's_sign": {"agree": 2, "disagree": 0}, "on_each_pair's_order": {"agree": 1, "disagree": 0}, "mean_difference": -0.19, "mean_absolute_difference_as_percent_of_the_mean_size": 32.2, "mean_absolute_difference_in_changes_between_members_as_percent_of_their_mean_size": 20.0}, "RPBE against HSE06": {"on_each_member's_sign": {"agree": 2, "disagree": 0}, "on_each_pair's_order": {"agree": 1, "disagree": 0}, "mean_difference": 0.27, "mean_absolute_difference_as_percent_of_the_mean_size": 45.8, "mean_absolute_difference_in_changes_between_members_as_percent_of_their_mean_size": 60.0}}}, {"quantity": "the reaction energy between the separated reactants and products, in eV", "methods_and_checks": ["Plane-wave PAW DFT, with waves that fade out about a cutoff of 510 eV and end at 561, the one k-point (¼, ¼, ¼) and 0.01 eV of Gaussian smearing. A learned potential proposed each route, and r²SCAN and HSE06 each relaxed its ends and its elastic band, unless a member's note says otherwise. The other hybrids are single points on HSE06's path, and the other functionals on r²SCAN's. Each member has its own lowest route, so the partner atoms can differ, as well as what the series changes. A route has a start and an end. Each is this route's own local minimum, with the reactants or the products side by side, and their lowest form can lie well under it. A site alone was relaxed once from the clean stack's structure, with no search for lower forms. Against 10 measured activation energies of H₂'s reaction with dangling bonds and of the H's loss, with zero-point terms, HSE06 was 0.35 eV off on average (16% of their size). That missed our marks, but beat predicting no change between like cases. The others' mean misses were: HISS 0.36 eV (17%), r²SCAN 0.39 eV (18%). At the Si and Ge of a channel, its barriers counted from H₂ in the gas were on average 0.33 eV too low (21%), and its energies to free an H atom 0.48 eV too high (18%). Some of the measured barriers count from H₂ dissolved in the oxide, which could move that first error by 0.1 eV (6%) either way. Those are all in Si, SiGe, SiC or SiO₂, and no other material's, passivant's or step's energy was checked."], "members": [{"member": "0%: a dangling bond on N, backed by three Ga, with GaN", "note": "In HSE06 and r²SCAN the H that is given off ends bonded to N1, and not as a free atom. In r²SCAN another route's start, with the reactants placed otherwise, lies 0.23 eV under this one's, so the barrier from there is that much higher.", "HSE06": -0.36, "HISS": -0.38, "LC-ωPBE": -0.44, "r²SCAN": -0.16, "r²SCAN+rVV10": -0.21, "RPBE": -0.06}, {"member": "25%: a dangling bond on N, backed by two Ga and one Al, with Al₀.₂₅Ga₀.₇₅N", "note": "In HSE06 and r²SCAN the H that is given off ends bonded to Si216, and not as a free atom. In HSE06 the path passes a well of at least 0.24 eV, so it is more than one step, and only one of its tops was climbed. In r²SCAN the path passes a well of at least 0.28 eV, so it is more than one step, and only one of its tops was climbed.", "HSE06": -0.34, "HISS": -0.37, "LC-ωPBE": -0.43, "r²SCAN": -0.14, "r²SCAN+rVV10": -0.19, "RPBE": -0.03}], "agreement": {"margin": 0.05, "all methods": {"on_each_member's_sign": {"agree": 1, "disagree": 0, "too_close_to_tell": 1}, "on_each_pair's_order": {"agree": 0, "disagree": 0, "too_close_to_tell": 1}}, "HISS against HSE06": {"on_each_member's_sign": {"agree": 2, "disagree": 0}, "on_each_pair's_order": {"agree": 0, "disagree": 0, "too_close_to_tell": 1}, "mean_difference": -0.025, "mean_absolute_difference_as_percent_of_the_mean_size": 7.1, "mean_absolute_difference_in_changes_between_members_as_percent_of_their_mean_size": null}, "LC-ωPBE against HSE06": {"on_each_member's_sign": {"agree": 2, "disagree": 0}, "on_each_pair's_order": {"agree": 0, "disagree": 0, "too_close_to_tell": 1}, "mean_difference": -0.085, "mean_absolute_difference_as_percent_of_the_mean_size": 24.3, "mean_absolute_difference_in_changes_between_members_as_percent_of_their_mean_size": null}, "r²SCAN against HSE06": {"on_each_member's_sign": {"agree": 2, "disagree": 0}, "on_each_pair's_order": {"agree": 0, "disagree": 0, "too_close_to_tell": 1}, "mean_difference": 0.2, "mean_absolute_difference_as_percent_of_the_mean_size": 57.1, "mean_absolute_difference_in_changes_between_members_as_percent_of_their_mean_size": null}, "r²SCAN+rVV10 against HSE06": {"on_each_member's_sign": {"agree": 2, "disagree": 0}, "on_each_pair's_order": {"agree": 0, "disagree": 0, "too_close_to_tell": 1}, "mean_difference": 0.15, "mean_absolute_difference_as_percent_of_the_mean_size": 42.9, "mean_absolute_difference_in_changes_between_members_as_percent_of_their_mean_size": null}, "RPBE against HSE06": {"on_each_member's_sign": {"agree": 1, "disagree": 0, "too_close_to_tell": 1}, "on_each_pair's_order": {"agree": 0, "disagree": 0, "too_close_to_tell": 1}, "mean_difference": 0.305, "mean_absolute_difference_as_percent_of_the_mean_size": 87.1, "mean_absolute_difference_in_changes_between_members_as_percent_of_their_mean_size": null}}}]}